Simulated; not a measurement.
{"property": "capture of carriers at a defect's level", "host": "silicon", "formula": "Si", "space_group": "Fd-3m", "defect": "Pd on a site of Si", "symbol": "Pd_Si", "level": "(+1/0)", "series": ["Capture at the levels of Pd_Si in silicon", "Capture at the (+1/0) level of Pd_Si in silicon, alone and with a neighbouring defect", "Capture at the (+1/0) level of defects on a site of Si in silicon", "Capture at the (+1/0) level of Pd on a group-IV site, in several hosts"], "method": "Every value is calculated by DFT, and not measured, in our plane-wave PAW DFT code. Each is under its method's name: the screened hybrid HSE06; DD-r²SCAN, which is r²SCAN with a share of 1/ε∞ = 0.089 of unscreened exact exchange; the middle-range hybrid HISS; or plain r²SCAN, whose gap is too narrow. The cell has 216 sites, on r²SCAN's lattice, with a shifted 2×2×2 k-mesh and smooth cutoffs centred on 360 eV (HSE06 and HISS) and 390 eV (DD-r²SCAN and r²SCAN). Each charge's start came from a search of many sites, shapes and spins in r²SCAN and HSE06, on an earlier build. HSE06 relaxed those starts. To find two states that a downhill path joins, one charge's structure is then given the other charge and relaxed. Each method relaxed both states at those spins, and followed each along the line through the minima, with closed shells kept unpolarised. Lower electronic states were searched for at both minima's structures, and not at the other points. The points take a looser SCF tolerance than the default, which moved a test's energy by under 0.2 meV. Where the carrier leaves its orbital on the defect, the difference of the two curves is extended as a straight line. Levels have Kumagai and Oba's correction (Phys. Rev. B 89, 195205), and count from that method's own band edges. Cross-sections follow Alkauskas, Yan and Van de Walle (Phys. Rev. B 90, 075202), on each method's anharmonic curves. All take HSE06's electron–phonon coupling with the bands within 26 meV of the edge, uncorrected for the cell's charge, and a point charge's Sommerfeld factor at HSE06's harmonic mean mass. That analysis is by our own code. There is no spin–orbit coupling, dispersion term, vibrational entropy or narrowing of the gap by vibrations.", "lab_check": {"result": "This kind missed most of the marks that were set before it was compared with measurements. Only its levels passed. The figures are HSE06's, mostly for Si, Ge and GaN, and no gate oxide or silicon nitride was checked.", "levels": "Passed in HSE06 and DD-r²SCAN, and missed in the other two. 55 of 57 were found, and missed by 0.13 eV on average (10% of the gap), and by up to 0.67. DD-r²SCAN's missed by 0.13, HISS's by 0.18 and r²SCAN's by 0.28. Differences within a host missed by 0.14 eV, which is 90% of their mean size, though those over 0.2 eV had the right sign in 93% of pairs. The only three in oxides (Ga₂O₃ and ZnO) were all about 0.4 eV too shallow (34 to 71% of their depth). HSE06's gaps of GaN and AlN are 8% too narrow, and the other hybrids' 5 to 16% too wide. Oxides' gaps may be further off.", "relaxation_energies": "Missed. 20 were too large by 0.17 eV on average (53% of the measured mean), as an offset and not a factor, and the other hybrids' were larger still. In GaN about 0.07 eV of that comes from how the measured ones are defined. Changes within a host were good to 28%, and those over 0.1 eV had the right sign in 96% of pairs. Ten phonon energies were 37% too low, largely as they leave out the ions beyond the cell.", "light": "Missed. All 16 energies were too low, by 0.45 eV on average (17%; DD-r²SCAN's missed by 12% and HISS's by 11%) and by up to 1.3 in ZnO, though changes over 0.2 eV within a host all had the right sign. Ten widths in GaN were within 11% on average, but their order was unreliable.", "cross_sections": "Missed badly. 30 of 44 got a value. The 16 that release under three times their relaxation energy were off by a median factor of 10, and by up to 10⁵. The other 14 were off by a median factor of about 6,000, and by up to 10¹⁰ or more, nearly all too low, as were all 7 at attractive centres.", "barriers": "Missed. The cross-sections' own had a value for only 11, which missed by 0.02 eV on average, or as much as their size. Of the 16 classical barriers on the curves, 8 were under 0.1 eV, and the rest were 0.12 to 2.3 eV. So a high barrier or a small cross-section here doesn't show that the real capture is slow."}, "known_error": "A random sample, of 69 levels of 25 defects, was repeated in HSE06 in a cell about twice as large, at one k-point. In gaps over 2 eV the levels moved by 0.3% of the gap on average, the relaxation energies by 1.5% of their mean and the barriers by 5% of theirs. In narrower gaps those were 1.3%, 7% and 27%, the last mostly in a few cases. Cross-sections typically moved under twofold, but at worst by over 10⁵ (in Ge). By the later, fuller set of those repeats, about one in nine distances between the minima, and one in seven Huang–Rhys factors, moved by 10% or more. Searching 26 crossings in all coordinates changed their barriers by about 20% of their mean, and lowered 5 by over 0.1 eV. In a small cell, VASP's HSE06 repeated 172 sums of the two relaxation energies to 0.3% of their mean in the wider gaps, and to 0.5% in the narrower. In one more it ended in another electronic state, and was 55% higher. A barrier that rests on an extended curve is rough. Searching 61 defects again, with three times the random moves, found a lower state at 7 of their 183 stable charges (4%).", "definitions": "Q is the mass-weighted distance along the straight line from the higher charge's minimum (x = 0) to the lower's (x = 1). A charge's relaxation energy is its energy at the other's structure above its own minimum. Its phonon energy is from the cell's curvature along Q about that minimum, and its Huang–Rhys factor counts the phonons in its relaxation. A barrier on the curves is the least classical energy at which the two states meet, with the carrier at its band's edge. Tunnelling or a crossing off the line can make a real activation energy far lower, and a repulsive centre's field adds to it. Marcus's is (released − λ)²/4λ, for the mean relaxation energy λ, where the two are within twofold. A capture is inverted if it releases more than the final charge's relaxation energy. Light's energies are vertical ones, between the level and that band's edge. They're given where they lie in the gap and both charges keep the carrier on the defect, and don't show that it glows. A width is at half height, for a Gaussian. It takes one vibration along the line for all those in the cell, and so is narrower than they would give wherever soft and stiff ones both take part. A cross-section is for direct capture by many phonons alone, into one final structure, and is the coefficient over √(3kT/m), with the density-of-states mass. It leaves out capture through excited or hydrogen-like states, other vibrations, Auger capture and light, so a real one can be far larger. The carrier is taken to be in its band, though many oxides trap holes by themselves. A host's atom between the sites, with an empty site beside it, has sometimes just swung aside by about 1 Å, with its bonds whole. A small v is a vacancy.", "notes_with_values_in_HSE06_unless_they_name_another_method": ["Some of these results are doubtful; see the notes after them."], "band_gap_eV": {"HSE06": 1.14, "DD-r²SCAN": 1.15, "HISS": 1.42, "r²SCAN": 0.77}, "level_above_valence_band_eV": {"HSE06": 0.33, "DD-r²SCAN": 0.35, "HISS": 0.48, "r²SCAN": 0.2}, "distance_between_the_minima_u½Å": {"HSE06": 2.82, "DD-r²SCAN": 2.64, "HISS": 2.79, "r²SCAN": 3.09}, "longest_move_of_an_atom_Å": {"HSE06": 0.17, "DD-r²SCAN": 0.16, "HISS": 0.18, "r²SCAN": 0.18}, "states": [{"charge": 1, "net_spin_μB": 1, "structure_in_HSE06": "One Pd lies on a 4-fold site of Si, with 4 Si at 2.38 to 2.39 Å.", "relaxation_energy_eV": {"HSE06": 0.16, "DD-r²SCAN": 0.15, "HISS": 0.2, "r²SCAN": 0.11}, "phonon_energy_meV": {"HSE06": 13, "DD-r²SCAN": 13, "HISS": 15, "r²SCAN": 12}, "Huang_Rhys_factor": {"HSE06": 13.0, "DD-r²SCAN": 12.0, "HISS": 14.0, "r²SCAN": 8.9}}, {"charge": 0, "net_spin_μB": 0, "structure_in_HSE06": "One Pd lies on a 4-fold site of Si, with 4 Si at 2.35 to 2.36 Å.", "relaxation_energy_eV": {"HSE06": 0.2, "DD-r²SCAN": 0.19, "HISS": 0.21, "r²SCAN": 0.17}, "phonon_energy_meV": {"HSE06": 18, "DD-r²SCAN": 18, "HISS": 19, "r²SCAN": 15}, "Huang_Rhys_factor": {"HSE06": 11.0, "DD-r²SCAN": 10.0, "HISS": 11.0, "r²SCAN": 11.0}}], "electron_capture": {"reaction": "Pd_Si(+1) + e⁻ → Pd_Si(0)", "centre": "attractive", "energy_released_eV": {"HSE06": 0.81, "DD-r²SCAN": 0.8, "HISS": 0.94, "r²SCAN": 0.58}, "barrier_on_the_curves_eV": {"HSE06": "not found, as the level stops moving", "DD-r²SCAN": "not found, as the level stops moving", "HISS": "not found, as the level stops moving", "r²SCAN": "not found, as the level stops moving"}, "Marcus's_barrier_eV": {"HSE06": 0.56, "DD-r²SCAN": 0.6, "HISS": 0.66, "r²SCAN": 0.35}, "emitted_light_eV": {"HSE06": 0.62, "DD-r²SCAN": 0.61, "HISS": 0.73, "r²SCAN": 0.41}, "absorbed_light_that_frees_the_carrier_eV": {"HSE06": 0.98, "DD-r²SCAN": 0.95, "HISS": 1.15, "r²SCAN": 0.68}, "no_cross_section": "The curves give none."}, "hole_capture": {"reaction": "Pd_Si(0) + h⁺ → Pd_Si(+1)", "centre": "neutral", "energy_released_eV": {"HSE06": 0.33, "DD-r²SCAN": 0.35, "HISS": 0.48, "r²SCAN": 0.2}, "barrier_rests_on_an_extended_curve_in": "HSE06, DD-r²SCAN and r²SCAN", "barrier_on_the_curves_eV": {"HSE06": 0.06, "DD-r²SCAN": 0.09, "HISS": 0.15, "r²SCAN": 0.03}, "Marcus's_barrier_eV": {"HSE06": 0.03, "DD-r²SCAN": 0.05, "HISS": 0.09, "r²SCAN": 0.01}, "emitted_light_eV": {"HSE06": 0.16, "DD-r²SCAN": 0.2, "HISS": 0.27, "r²SCAN": 0.09}, "its_width_at_0_K_eV": {"HSE06": 0.11, "DD-r²SCAN": 0.11, "HISS": 0.13}, "absorbed_light_that_frees_the_carrier_eV": {"HSE06": 0.52, "DD-r²SCAN": 0.54, "HISS": 0.69, "r²SCAN": 0.37}, "direct_multiphonon_cross_section_at_300_K_cm²": {"HSE06": 3.3e-15, "DD-r²SCAN": 1.7e-15, "HISS": 4.7e-16, "r²SCAN": 6.7e-15}, "its_range_among_the_hybrids_in_decades": 0.8, "in_HSE06": {"coupling_eV_per_u½Å": 0.037, "coupling_taken_at": "Pd_Si(0)", "Sommerfeld_factor_at_300_K": 1.0, "coefficient_at_300_K_cm³_per_s": 5.2e-08, "cross_section_cm²": {"150 K": 1.7e-15, "450 K": 4.2e-15}, "its_activation_energy_near_300_K_eV": 0.02}}, "agreement_between_methods": {"the_level_lies": {"in the gap's lower half": "HSE06, DD-r²SCAN, HISS and r²SCAN"}, "the_electron's_capture_is": {"inverted": "HSE06, DD-r²SCAN, HISS and r²SCAN"}, "the_hole's_capture_is": {"inverted": "HSE06, DD-r²SCAN, HISS and r²SCAN"}, "range_of_λ_among_the_hybrids_as_percent_of_its_mean": 21}, "atoms_in_HSE06": {"orbital_that_takes_the_carrier": "By Löwdin's projections at x = 0.5 and one k-point, which can make like atoms differ, it has 22% on Si2 (mostly p), 17% on Si1 (mostly p) and 10% on Pd1 (mostly d), and 8% on the half of the atoms that is furthest from the defect.", "bonds_and_near_distances_that_change_most_Å_from_+1_to_0": ["Si7–Si2 2.368 → 2.416", "Si1–Si6 2.369 → 2.416", "Si9–Si4 2.365 → 2.411", "Si8–Si3 2.366 → 2.411", "Si1–Si5 2.369 → 2.334", "Si2–Pd1 2.379 → 2.345"], "columns": "atom | place at x = 0, in Å from the defect's middle | move to x = 1, in Å | moments at x = 0 and 1, in μB", "nearest_atoms": ["Pd1 | 0.00 0.00 0.00 | 0.03 0.00 0.00 | 0.18 0.00", "Si1 | -1.18 -1.46 1.46 | 0.05 0.13 0.10 | 0.16 0.00", "Si2 | -1.19 1.46 -1.46 | 0.06 -0.13 -0.09 | 0.16 0.00", "Si3 | 1.48 1.32 1.33 | -0.06 -0.08 0.12 | 0.02 0.00", "Si4 | 1.48 -1.33 -1.32 | -0.06 0.09 -0.13 | 0.02 0.00", "Si5 | -2.56 0.00 2.72 | -0.03 0.01 0.07 | 0.01 0.00", "Si6 | -2.56 -2.72 0.00 | 0.08 0.09 0.03 | 0.01 0.00", "Si7 | -2.56 2.72 0.00 | 0.08 -0.09 -0.03 | 0.01 0.00", "Si8 | 2.84 2.71 -0.03 | -0.07 -0.08 0.04 | 0.01 0.00", "Si9 | 2.84 -2.71 0.03 | -0.07 0.08 -0.05 | 0.01 0.00"]}, "curves_in_HSE06": {"columns": "x | Q in u½Å | the cell's energy in eV above its own minimum, of Pd_Si(+1) | of Pd_Si(0). Brackets mark a point that the curve leaves out, as one charge's electrons are changing their state there or before it, and a dash one that wasn't obtained.", "points": ["-2.84 | -8.01 | 2.597 | –", "-2.15 | -6.07 | 1.404 | (1.373)", "-1.50 | -4.23 | 0.619 | (0.649)", "-1.05 | -2.97 | 0.273 | (0.353)", "0.00 | 0.00 | 0.000 | (0.196)", "0.25 | 0.71 | 0.008 | 0.138", "0.50 | 1.41 | 0.033 | 0.067", "0.75 | 2.12 | 0.083 | 0.018", "1.00 | 2.82 | 0.162 | 0.000", "1.71 | 4.82 | (0.547) | 0.154", "2.39 | 6.76 | (1.094) | 0.602", "3.12 | 8.81 | – | 1.392", "3.91 | 11.04 | – | 2.584"]}, "host_crystal": {"primitive_cell_Å": ["0.0000 2.7221 -2.7221", "-2.7221 -2.7221 0.0000", "0.0000 2.7221 2.7221"], "supercell_matrix": [[-3, -6, -3], [-3, 0, 3], [-3, 0, -3]], "nearest_image_Å": 16.3, "means_over_directions_in_HSE06": {"optical_permittivity": 11.22, "static_permittivity": 11.2}, "masses_of_one_band_and_valley_in_HSE06": {"electron": {"density_of_states": 0.32, "harmonic_mean": 0.26}, "hole": {"density_of_states": 0.57, "harmonic_mean": 0.22}}}, "notes_on_the_results": {"notes_with_values_in_HSE06_unless_they_name_another_method": ["In the search for starts Pd_Si(0) had another spin within 0.1 eV, so its spin is undecided.", "At the other charge's structure Pd_Si(0) has a lower electronic state than the one whose values are given: by 0.05 eV in HISS (net spin 0 μB).", "In HSE06, DD-r²SCAN, HISS and r²SCAN the level stops moving along the line before it reaches the conduction band. An excited state, which an extended curve may follow, or other motions could still take it there, so this doesn't show that electrons are captured slowly.", "In HSE06, DD-r²SCAN and HISS the curves leave out one or more points at or between the minima, from where the energy or slope breaks from their trend, so barriers beyond that are less sure."]}, "run_times": ["HSE06 relaxation and search for lower electronic states in our DFT code (216 atoms): 87 s on one H100.", "HSE06 relaxation and search for lower electronic states in our DFT code, 2 runs (216 atoms): 47 to 63 s each on one H200.", "HSE06 in our DFT code: both charges' relaxations, the points of both curves, and the searches for lower electronic states (216 atoms): 320 s on one H200.", "HSE06 relaxation of the perfect supercell, and band edges in the primitive cell, in our DFT code (216 atoms): 15 s on one H200.", "HSE06 electron–phonon couplings with the band edges in our DFT code (216 atoms): 287 s on one H200.", "DD-r²SCAN in our DFT code: both charges' relaxations, the points of both curves, and the searches for lower electronic states (216 atoms): 524 s on one H200.", "DD-r²SCAN relaxation of the perfect supercell, and band edges in the primitive cell, in our DFT code (216 atoms): 20 s on one H200.", "HISS in our DFT code: both charges' relaxations, the points of both curves, and the searches for lower electronic states (216 atoms): 447 s on one H200.", "HISS relaxation of the perfect supercell, and band edges in the primitive cell, in our DFT code (216 atoms): 27 s on one H200.", "r²SCAN in our DFT code: both charges' relaxations, the points of both curves, and the searches for lower electronic states (216 atoms): 1,852 s on 32 vCPUs (AMD EPYC).", "r²SCAN relaxation of the perfect supercell, and band edges in the primitive cell, in our DFT code (216 atoms): 44 s on 32 vCPUs (AMD EPYC)."]}